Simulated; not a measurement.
{"series": "Al(CH3CH(CH2)CH3)2(hfac)* → Al(CH3CH(CH2)CH3)(hfac)* + CH3CH(CH2)CH3* (CH3CH(CH2)CH3 is isobutyl, C4H9) (hfac is hexafluoroacetylacetonate, C5HO2F6), on the clean faces of conductors", "what_changes": "the face", "about": "These values are gathered from the members' own records, and the series may have further members that aren't given here. A pair of members is compared in the methods that have both. The methods disagree on it if two put it in opposite orders, each by more than any stated margin, and it's otherwise too close to tell if one is within that margin. Signs are counted likewise. A percentage is null where the mean size is within the margin. Agreement between methods doesn't show that they're right.", "quantities": [{"quantity": "the reaction's energy, in eV", "methods_and_checks": ["Plane-wave PAW DFT. rev-vdW-DF2 made the structures and vibrations, from starts that learned potentials proposed, and r²SCAN+rVV10, optB88-vdW and RPBE are single points on those structures. optB88-vdW is close kin to rev-vdW-DF2, so their agreement shows little, and RPBE has no dispersion, so it binds large fragments too weakly. A star marks what is adsorbed. Each fragment is alone in its cell on a clean face, where a film that grows is crowded and rough. Energies are electronic, with no zero-point energy unless they say so. Against 9 binding energies of H, O and small molecules on Ru, Rh and Ir, derived from measurements, the mean absolute error was 0.33 eV (29% of the mean size) in rev-vdW-DF2, 0.49 (43%) in r²SCAN+rVV10, 0.33 (29%) in optB88-vdW and 0.29 (25%) in RPBE. In rev-vdW-DF2, all of them were too strong. RPBE's error is mostly that of NH₃ and two alkanes, which it binds too weakly or not at all. In rev-vdW-DF2, 7 differences between them of over 0.2 eV (0.61 on average) were 25% off, and 100% had the right sign. So rev-vdW-DF2 missed our pass mark (0.2 eV and 25%, with differences under 50% off and 85% right in sign). Trends between faces are barely tested. No measured case had a halogen, a precursor or a large ligand, or was on Mo or a compound. In all 26 whole reactions that were checked against tabulated enthalpies (of metal halides, carbonyls and RuO₄), all four methods put the way from the gaseous precursor to the film too far uphill, by a mean 1.6 to 1.9 eV a molecule (47% to 57% of the mean size). Their spread doesn't show this error, and how it's shared among the steps is unknown."], "members": [{"member": "η₂-CuAl(001)", "rev-vdW-DF2": -0.8, "r²SCAN+rVV10": -0.77, "optB88-vdW": -0.77, "RPBE": -0.9}, {"member": "θ-CuAl₂(001)", "r²SCAN+rVV10": -0.44, "optB88-vdW": -0.35, "RPBE": -0.63}, {"member": "θ-CuAl₂(101)", "note": "Al(CH3CH(CH2)CH3)2(hfac)* moves an atom of the slab by 0.81 Å, so it doesn't simply lie on the face as that was cut.", "rev-vdW-DF2": -0.53, "r²SCAN+rVV10": -0.63, "optB88-vdW": -0.49, "RPBE": -0.72}]}, {"quantity": "the barrier, as the rise from the reactants to the highest of them, the top and the products, in eV", "methods_and_checks": ["Plane-wave PAW DFT. rev-vdW-DF2 made the structures and vibrations, from starts that learned potentials proposed, and r²SCAN+rVV10, optB88-vdW and RPBE are single points on those structures. optB88-vdW is close kin to rev-vdW-DF2, so their agreement shows little, and RPBE has no dispersion, so it binds large fragments too weakly. A star marks what is adsorbed. Each fragment is alone in its cell on a clean face, where a film that grows is crowded and rough. Energies are electronic, with no zero-point energy unless they say so. Against 15 barriers of small molecules on Ru, Rh, Ir and NiAl, derived from measurements (three are those of functionals that match molecular beams, one of them RPBE), the mean absolute error was 0.41 eV (46% of the mean size) in rev-vdW-DF2, 0.50 (55%) in r²SCAN+rVV10, 0.35 (39%) in optB88-vdW and 0.16 (18%) in RPBE. On average rev-vdW-DF2 put the 7 from the gas 0.56 eV (77%) too low, the 5 splittings on the surface 0.29 eV (31%) too low and the 3 recombinations 0.28 eV (22%) too high. In rev-vdW-DF2, 29 differences between them of over 0.2 eV (0.87 on average) were 58% off, and 86% had the right sign. So rev-vdW-DF2 missed our pass mark (0.2 eV and 25%, with differences under 50% off and 85% right in sign). RPBE met it. Trends between faces are barely tested. No measured case had a halogen, a precursor or a large ligand, or was on Mo or a silicide. In all 26 whole reactions that were checked against tabulated enthalpies (of metal halides, carbonyls and RuO₄), all four methods put the way from the gaseous precursor to the film too far uphill, by a mean 1.6 to 1.9 eV a molecule (47% to 57% of the mean size). Their spread doesn't show this error, and how it's shared among the steps is unknown."], "members": [{"member": "η₂-CuAl(001)", "note": "The Al–C distance is already 2.85 Å in the minimum before this saddle, which is past what counts as a bond. ", "r²SCAN+rVV10": 0.16, "optB88-vdW": 0.12, "RPBE": 0.22}, {"member": "θ-CuAl₂(001)", "note": "Further bonds part past its top.", "rev-vdW-DF2": 0.56, "r²SCAN+rVV10": 0.52, "optB88-vdW": 0.55, "RPBE": 0.42}, {"member": "θ-CuAl₂(101)", "note": "On the lowest proposed path DFT found no saddle, and its start relaxed straight to the products. Further bonds part past its top. Al(CH3CH(CH2)CH3)2(hfac)* moves an atom of the slab by 0.81 Å, so it doesn't simply lie on the face as that was cut. ", "r²SCAN+rVV10": 0.3, "optB88-vdW": 0.38, "RPBE": 0.33}]}]}